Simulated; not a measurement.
{"formula": "La2Zn5Pb", "space_group": "Cmcm", "property": "optical response and colour of a metal", "method": {"name": "r²SCAN", "program": "dft", "known_error": "In our tests on 21 metals, its reflectance near 633 nm missed the measured one by 4 percentage points in the median, but by 19 to 28 in copper, TiN and AuAl₂, and in an earlier test by 38 in VN."}, "notes": ["The spectrum is that of independent particles, without local fields or spin–orbit coupling. The free electrons' damping isn't calculated, but taken as 0.1 eV. The transitions between bands are smeared by 0.1 eV, and their lifetimes, which would smooth peaks and dips, are left out.", "A reflectance is a flat surface's at normal incidence, and the colour is that of its mirror reflection in daylight. They and ε are means over polarisations. The film is free-standing and has that mean ε, and the sunlight is AM1.5G. The sphere is far smaller than the wavelength, and a value for a range is a mean over photon energy.", "r²SCAN misplaces the f levels of La, so the transitions from or to them are unreliable.", "The lowest plasmon is taken as the first energy at which ε₁ rises through zero with an ε₂ under 2, or under 5 if that zero is sharp. The strongest peak of energy loss can lie far higher. Over 8 eV ε₁ often grazes zero, so the plasmon can be many eV wide, and another zero could have counted. Its energy hasn't been tested against measurement."], "structure": {"cell": {"a": 4.544, "b": 16.863, "c": 9.163}, "sites": [["La", "4a", 0, 0, 0], ["La", "4c", 0, 0.207, 0.25], ["Zn", "4c", 0, 0.3935, 0.25], ["Zn", "8f", 0, 0.1849, 0.6103], ["Zn", "8f", 0, 0.3408, 0.5111], ["Pb", "4c", 0, 0.556, 0.25]], "relaxed_in": "r²SCAN", "starting_structure": "a measured one from the Crystallography Open Database"}, "values": {"unscreened_plasma_energy_of_free_electrons_eV": 2.75, "least_unscreened_plasma_energy_over_polarisations_eV": 1.86, "polarisation_of_plasmon_and_onset": "along a", "lowest_plasmon_eV": 12.13, "interband_onset_eV": null, "reflectance_percent": {"450 nm": 55, "550 nm": 55, "633 nm": 55, "650 nm": 55}, "permittivity_at_633_nm": {"ε1": 0.8, "ε2": 24}, "interband_ε2": {"0.5 eV": 68, "0.75 eV": 41, "1 eV": 31, "1.25 eV": 29, "1.5 eV": 28, "2 eV": 23, "3 eV": 15, "5 eV": 7.4}, "colour_CIELAB": {"L*": 79, "a*": 0, "b*": 0, "C*": 0}, "sunlight_absorbed_by_an_opaque_piece_percent": 42, "daylight_through_a_10_nm_film_percent": 20, "width_of_hyperbolic_range_eV": 0.0, "absorption_of_a_small_sphere_in_water_um2_per_um3": {"400 to 700 nm": 14, "700 to 1350 nm": 5.0}, "mean_interband_ε2_from_800_to_2500_nm": 36}, "ground_state": {"method": "r²SCAN", "program": "dft", "energy_above_hull_meV_per_atom": 8, "magnetic_order": "none"}, "notes_on_the_results": {"notes": ["The free electrons' plasma energy is 2.75 eV (3.6 along a, 1.9 along b and 2.5 along c). The plasmon is given for light polarised along a, where the crystal conducts best. That polarisation's ε₁ first rises through zero at 1.13 eV, but with an ε₂ of 24 that is too damped to count as a plasmon. The lowest zero that is sharp, or has little loss, is the plasmon at 12.13 eV.", "For light polarised along a, the ε₂ of the transitions between bands is already over 1 at 0.3 eV, the lowest energy that is looked at, so no onset is given. A clear window, in which it stays under 1 just above the plasmon, is looked for only where the plasmon lies under 5 eV.", "At 633 nm, by axis, ε is 3.0 + 20i along a, −6.5 + 33i along b and 5.9 + 19i along c. Depending on the polarisation, it reflects 51% along a, 65% along b and 49% along c, a contrast of 16 points.", "The absorption of a small sphere of it in water has no strong, clear peak between 0.5 and 5 eV, but rises to 73 μm² per μm³ by 5 eV. The sphere's plasmon needs ε₁ near −3.5 and a small ε₂.", "From 0.3 eV, the lowest energy that is looked at, to 1.26 eV, ε₁ is negative for one polarisation and positive for another, and that is the widest of several such stretches. But to count as hyperbolic it has to be larger in size than ε₂ in both, and no such range is 0.05 eV wide. Within that stretch it comes nearest at 0.40 eV, where ε is −34 + 77i along a, 30 + 70i along b and 14 + 95i along c."]}, "run_times": {"this_property": ["r²SCAN single point with independent-particle optics (16 atoms, 192 k-points, 147 empty bands): 39 min on 16 vCPUs (AMD EPYC)."]}}